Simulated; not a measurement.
{"formula": "Ba2SrWO6", "space_group": "R-3", "property": "Bader charges", "method": {"name": "r²SCAN, with Bader's analysis of the density", "program": "our DFT code", "known_error": "In our tests on over 100 crystals, our DFT code's and VASP's mean charges of an element differed by 0.01 e in the median, and by about 0.3 e at most, in perchlorates, where our DFT code's match a calculation with all the electrons."}, "notes": ["A Bader charge is not an oxidation state: in a salt it's usually smaller, and in an alloy it also counts how the atoms share the space.", "Our own script averages the atoms' charges, and gives any maximum of the density on a bond between two like atoms of a non-metal or metalloid to those atoms.", "The values leave out spin–orbit coupling.", "The remaining notes are on the crystal's structure and ground state.", "In a wide-gap oxide of Ti, V, Nb, Ta, Mo or W, the gap in r²SCAN is typically 0 to 15% below the measured edge of absorption, by our tests."], "structure": {"cell": {"a": 6.124, "c": 14.635}, "sites": [["Ba", "6c", 0, 0, 0.2525], ["Sr", "3a", 0, 0, 0], ["W", "3b", 0, 0, 0.5], ["O", "18f", 0.0443, 0.4613, 0.2426]], "relaxed_in": "r²SCAN", "starting_structure": "a calculated one from the Materials Project"}, "values": {"mean_charges_e": {"Ba": 1.6, "Sr": 1.59, "W": 3.14, "O": -1.32}, "mean_basin_volumes_Å3": {"Ba": 23.8, "Sr": 15.5, "W": 8.5, "O": 14.5}}, "ground_state": {"method": "r²SCAN", "program": "our DFT code", "energy_above_hull_meV_per_atom": 0, "magnetic_order": "none"}, "run_times": {"this_property": ["Our DFT code, r²SCAN single point with Bader charges (10 atoms, 6×6×6 k-mesh): 7 s on 4 vCPUs (AMD EPYC)."]}}